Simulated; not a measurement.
{"formula": "MgHgCd2Se4", "space_group": "I-42m", "property": "band gap", "method": {"name": "HSE06, without phonons or spin–orbit coupling, but for the values that name the coupling", "program": "dft", "known_error": "In our tests on 150 semiconductors to which it gave 1 to 4 eV, HSE06 missed the measured gap by 0.3 eV on average, and was up to about 1 eV too narrow in ionic ones."}, "notes": ["The change that spin–orbit coupling makes to the gap is from HSE06 made self-consistent with it.", "In our tests on 16 gaps under 4 eV, HSE06 with the coupling was 0.2 eV narrower than measured on average, and it can be 1 eV narrower in an ionic crystal."], "values": {"band_gap_eV": 1.61, "gap_type": "direct", "valence_top_at": "Γ", "conduction_bottom_at": "Γ", "least_direct_gap_eV": 1.61, "band_gap_with_spin_orbit_eV": 1.48, "least_direct_gap_with_spin_orbit_eV": 1.48}, "structure": {"cell": {"a": 6.058, "c": 12.169}, "sites": [["Mg", "2a", 0, 0, 0], ["Hg", "2b", 0, 0, 0.5], ["Cd", "4d", 0, 0.5, 0.25], ["Se", "8i", 0.2423, 0.2423, 0.1232]], "relaxed_in": "r²SCAN+rVV10", "starting_structure": "a calculated one from the Alexandria database"}, "ground_state": {"method": "r²SCAN+rVV10", "program": "dft", "energy_above_hull_meV_per_atom": 18, "band_gap_eV": 1.11, "band_gap_with_spin_orbit_eV": 1.01, "magnetic_order": "none"}, "run_times": {"this_property": ["HSE06 single point, 2 runs (8 atoms): 11 s (16 k-points) and 28 s (75 k-points) on 16 vCPUs (AMD EPYC).", "HSE06+SOC single point (8 atoms, 16 k-points): 59 s on 16 vCPUs (AMD EPYC).", "Together these used 26 vCPU-minutes."]}}